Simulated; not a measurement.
{"formula": "ScTi2SnC", "space_group": "P4/mmm", "property": "magnetic ground state among collinear orders", "method": {"name": "r²SCAN", "program": "dft", "known_error": "On metals with no moment on V to Ni or in an f shell in our tests, it told rightly whether a magnet has a net moment or is an antiferromagnet in 4 of 7, gave moments to 7 of 18 that have no magnetic order, and made weak magnets' moments several times too large. Its competing phases and elements may have used any of our builds. Put on one zero, their energies agreed within 0.13 meV per atom in nine of ten, but about one magnetic run in fifty ended in another state."}, "notes": ["The moments are spins alone, and a site's is that within a sphere whose radius is about 0.4 of its atom's shortest bond.", "The values with spin–orbit coupling rest on a further run, with no atom moved and the spins started along c. All the others leave it out.", "The polarisation is averaged over about 0.1 eV."], "caution": "Some of these results are doubtful; see the notes after them.", "structure": {"cell": {"a": 4.248, "c": 4.518}, "sites": [["Sc", "1a", 0, 0, 0], ["Ti", "2e", 0, 0.5, 0.5], ["Sn", "1c", 0.5, 0.5, 0], ["C", "1b", 0, 0, 0.5]], "relaxed_in": "r²SCAN", "starting_structure": "a calculated one from the Alexandria database"}, "values": {"magnetic_order": "ferrimagnetic", "kind_of_order_is_decided_in_this_method": true, "net_moment_μB_per_formula_unit": 0.76, "magnetisation_T": 0.11, "site_moments_μB": {"Sc": [0.04, 0.01], "Ti": [0.45, 0.4, -0.36], "C": [-0.01, -0.05]}, "spin_polarisation_at_fermi_level_percent": 19, "with_spin_orbit": {"sizes_of_spin_moments_μB": {"Ti": 0.41}, "net_spin_moment_μB_per_formula_unit": 0.77}, "without_it_on_the_same_k_points": {"sizes_of_spin_moments_μB": {"Ti": 0.41}, "net_spin_moment_μB_per_formula_unit": 0.77}, "list_of_orders": [{"order": "parallel spins", "energy_meV_per_magnetic_atom": 0}, {"order": "spins opposed in all of the other Ti–Ti pairs at 4.24 Å and half of the Ti–Ti pairs at 4.52 Å (0.4 μB on only half of the Ti)", "energy_meV_per_magnetic_atom": 1.9}, {"order": "spins opposed in half of the Ti–Ti pairs at 3.00 Å, all of the other Ti–Ti pairs at 4.24 Å and none of the Ti–Ti pairs at 4.52 Å", "energy_meV_per_magnetic_atom": 3.6}, {"order": "spins opposed in all of the Ti–Ti pairs at 3.00 Å, none of the other Ti–Ti pairs at 4.24 Å and none of the Ti–Ti pairs at 4.52 Å", "energy_meV_per_magnetic_atom": 14.3}]}, "ground_state": {"method": "r²SCAN", "program": "dft", "energy_above_hull_meV_per_atom": 84}, "notes_on_the_results": {"notes": ["By their coarse meshes of k-points, the list's energies can be several meV off.", "Spins are opposed in half of the Ti–Ti pairs at 3.00 Å and in 1/4 at 4.25 Å. DFT often gives a metal weak moments that the real one lacks, so this one's may not be real.", "This is the lowest state found from eight collinear starts. The list's distances and energies, per Ti, are from rougher runs with fewer k-points, on the structure relaxed from parallel spins. The order that ends lowest has half of Ti–Ti at 3.00 Å, half of other Ti–Ti at 4.24 Å and 1/4 of Ti–Ti at 4.52 Å opposed. With the two compared states relaxed and with the full k-points, this state lies 5.0 meV per Ti below parallel spins. The list leaves out further states, from +11.1 up.", "In its magnetic order, a distortion strains the crystal by up to 0.3%, which is averaged out in the structure that is given."]}}